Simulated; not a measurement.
{"formula": "YCd4O(BO3)3", "space_group": "Cm", "property": "an insulator's quasiparticle gap, as photoemission measures it", "method": {"name": "G₀W₀, starting from the crystal as relaxed in r²SCAN", "program": "dft", "settings": {"start": "r²SCAN"}, "as_run": ["G₀W₀ from r²SCAN, by the DFT code, on the structure that r²SCAN relaxed in the DFT code, with the screening's full dependence on frequency and without spin–orbit coupling or phonons."], "by_quantity": ["band gap, least direct gap: G₀W₀ from r²SCAN"], "in_general": "One step of many-body perturbation theory corrects a starting functional's band edges for screened exchange and correlation. Excitons, phonons and spin–orbit coupling, which usually lower absorption edges, are left out. Started from r²SCAN it averaged 0.1 eV above 24 simple solids' measured gaps, and started from HSE06 0.3, scattering by 0.2. From r²SCAN, shallow filled d levels left gaps too narrow, by 1.4 eV in CuCl and 0.5 in ZnO, probably partly because our basis is incomplete. The DFT code calculates the quasiparticle levels. Our own scripts extrapolate them in plane waves and k-points, interpolate the corrections onto the crystal's denser bands, and for heavy atoms may estimate spin–orbit coupling from its effect in r²SCAN."}, "notes": ["G₀W₀ from r²SCAN, by the DFT code, on the structure that r²SCAN relaxed in the DFT code, with the screening's full dependence on frequency and without spin–orbit coupling or phonons."], "structure": {"cell": {"a": 7.924, "b": 15.726, "c": 3.491, "beta": 99.99}, "sites": [["Y", "2a", 0.0006, 0, -0.0041], ["Cd", "4b", 0.1401, 0.3882, 0.3351], ["Cd", "4b", 0.2615, 0.184, 0.6337], ["B", "2a", 0.3693, 0, 0.7062], ["B", "4b", 0.4513, 0.3039, 0.0868], ["O", "2a", 0.195, 0, 0.5832], ["O", "2a", 0.8236, 0, 0.4231], ["O", "4b", 0.0879, 0.1417, 0.0681], ["O", "4b", 0.2901, 0.324, 0.8919], ["O", "4b", 0.4556, 0.0763, 0.7671], ["O", "4b", 0.476, 0.2323, 0.3129]], "relaxed_in": "r²SCAN", "starting_structure": "a measured one from the Crystallography Open Database"}, "values": {"band_gap_by_G₀W₀_from_r²SCAN_in_eV": 4.35, "least_direct_gap_by_G₀W₀_from_r²SCAN_in_eV": 4.5, "excess_of_the_least_direct_gap_over_the_band_gap_by_G₀W₀_from_r²SCAN_in_eV": 0.15}, "notes_on_the_results": {"notes": ["Band gap by G₀W₀: 4.35 eV, indirect, from the zone-boundary point k = (0, 1, 0) to Γ. The least direct gap is 4.50 eV, at Γ. Here k is in the reciprocal axes of the conventional cell.", "In r²SCAN, G₀W₀'s two edge states lie 2.66 eV apart. With bare exact exchange in place of r²SCAN's exchange and correlation they would lie 11.9 eV apart, so screening takes back 7.5 eV. The quasiparticles' weights Z are 0.78 at the top and 0.84 at the bottom.", "Convergence: 32 k-points, with the screening and the empty bands cut off at 100 eV, give an unconverged 3.88 eV. Extrapolating the mesh, from 16 and 32 points, changes that by −0.01 eV. Extrapolating the basis, by runs with harder PAW files and cutoffs of up to 260 eV on a coarser mesh, and by a remainder that is fitted to higher cutoffs in small cells, changes it by +0.48 eV. The numerical error is about ±0.08 eV, mostly from the basis."], "on_the_method": {"caveats": ["The numerical error is about ±0.08 eV, mostly from the basis."], "uncertainty_of_the_calculation": {"band gap": "0.08 eV"}}}, "run_times": {"this_calculation": ["G₀W₀@r²SCAN quasiparticle energies with their ground state, 4 runs (18 atoms): from 13 s (3 k-points, 566 bands, 100 eV screening cutoff) to 74 s (16 k-points, 566 bands, 100 eV screening cutoff) on 4 vCPUs (Intel Xeon), summing to 2.7 min.", "G₀W₀@r²SCAN quasiparticle energies with their ground state, 2 runs (18 atoms): 39 s (3 k-points, 2,119 bands, 260 eV screening cutoff) and 60 s (32 k-points, 566 bands, 100 eV screening cutoff) on 16 vCPUs.", "r²SCAN single point with band energies, 2 runs (18 atoms, 48 k-points): 18 s (bands at 10 k-points) and 19 s (bands at 1 k-point) on 4 vCPUs (Intel Xeon).", "r²SCAN+SOC single point with band energies (18 atoms, 48 k-points, with a search for the band edges over many further k-points): 38 s on 16 vCPUs (Intel Xeon).", "Together these used 50 vCPU-minutes."]}}